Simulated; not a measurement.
{"formula": "SrBi2Nb2O9", "space_group": "Cmc2_1", "property": "the phonon spectrum, its stability, and the vibrational entropy and zero-point energy", "method": {"name": "harmonic phonons, starting from the crystal as relaxed in r²SCAN", "program": "dft", "settings": {"functional": "r2SCAN"}, "run_in": "r²SCAN", "as_run": ["Harmonic phonons with r²SCAN, by frozen waves at 6 distinct wavevectors, interpolated by phonopy from a superlattice that is at least 11 Å across. The LO–TO splitting is from Born charges and ε∞ found by perturbation theory with r²SCAN."], "by_quantity": ["standard entropy: r²SCAN, harmonic, at 298 K", "heat capacity: r²SCAN, harmonic, at constant volume, at 298 K", "highest phonon at Γ without LO–TO splitting: r²SCAN, harmonic"], "in_general": "Force constants come from frozen waves, after relaxing the crystal again if the functional is another, and the LO–TO splitting from Born charges. Anharmonicity is left out, so a structure that heat keeps stable can have imaginary modes. Soft modes depend strongly on the cell, and therefore on the functional. Nine in ten simple crystals' entropies lie within 6% of measured ones (76 tests; CRC Handbook; Robie and Hemingway, 1995). The DFT code gives the forces and Born charges. Our own scripts find the force constants and frequencies at the calculated wavevectors. phonopy interpolates between them, and the scripts sum over its modes."}, "notes": ["Harmonic phonons with r²SCAN, by frozen waves at 6 distinct wavevectors, interpolated by phonopy from a superlattice that is at least 11 Å across. The LO–TO splitting is from Born charges and ε∞ found by perturbation theory with r²SCAN.", "Dispersion: every mode's frequency in cm⁻¹ along three lines from Γ, in the reciprocal axes of the conventional cell, up to the wave that doubles the primitive cell. A point with * is interpolated. At ζ = 0 the modes have the field of a long wave along that line."], "structure": {"cell": {"a": 24.981, "b": 5.573, "c": 5.591}, "sites": [["Sr", "4a", 0, 0.25, 0], ["Bi", "8b", 0.1998, 0.2188, 0.078], ["Nb", "8b", 0.0835, 0.2504, 0.4966], ["O", "4a", 0, 0.297, 0.4636], ["O", "8b", 0.0675, 0.0188, 0.7378], ["O", "8b", 0.0847, 0.4754, 0.1987], ["O", "8b", 0.1567, 0.1833, 0.4613], ["O", "8b", 0.2501, 0.479, 0.2829]], "relaxed_in": "r²SCAN", "starting_structure": "a calculated one from the Materials Project"}, "values": {"has_no_imaginary_phonon_by_r²SCAN": true, "lowest_optical_phonon_at_Γ_(negative_if_imaginary)_by_r²SCAN_in_cm⁻¹": 40, "highest_phonon_at_Γ_without_the_LO_shift_by_r²SCAN_in_cm⁻¹": 885, "lowest_phonon_among_the_waves_that_double_the_cell_(negative_if_imaginary)_by_r²SCAN_in_cm⁻¹": 28, "most_imaginary_phonon_(negative_or_0_if_there_is_none)_by_r²SCAN_in_cm⁻¹": 0, "top_of_the_phonon_spectrum_by_r²SCAN_in_cm⁻¹": 885, "mean_phonon_frequency_by_r²SCAN_in_cm⁻¹": 315, "ratio_of_the_lowest_phonon_gap's_upper_edge_to_its_lower_(1_if_there_is_no_gap)_by_r²SCAN": 1, "zero-point_energy_by_r²SCAN_in_meV_per_atom": 58.5, "vibrational_entropy_at_298_K_by_r²SCAN_in_J/(K·mol_of_atoms)": 23.5, "harmonic_heat_capacity_at_298_K_by_r²SCAN_in_J/(K·mol_of_atoms)": 20.0}, "notes_on_the_results": {"notes": ["Stability: no mode is imaginary at the wavevectors that were calculated, and the interpolation finds none between them, though it can miss a weak instability to a uniform strain.", "At Γ the optical modes are at 40, 44, 47, 50, 73, 76, 81, 81, 94, 99, 101, 108, 121, 124, 130, 137, 139, 141, 144, 150, 152, 152, 158, 162, 167, 179, 180, 202, 207, 209, 224, 224, 228, 231, 238, 243, 248, 251, 264, 267, 272, 272, 276, 304, 306, 309, 309, 325, 325, 327, 329, 351, 359, 362, 365, 410, 419, 420, 426, 433, 439, 442, 445, 449, 456, 488, 513, 544, 553, 566, 569, 589, 619, 626, 631, 635, 643, 736, 783, 885 and 885 cm⁻¹. That is without the field of a longitudinal wave, which raises no mode above the highest. No mode elsewhere is higher.", "On the zone's boundary, where a wave doubles the cell, the lowest mode at each point is 28 cm⁻¹ at q = (1, 0, 0), 35 cm⁻¹ at q = (0, 0, 1/2), 37 cm⁻¹ at q = (1/2, 1/2, 0), 45 cm⁻¹ at q = (1/2, 1/2, 1/2) and 48 cm⁻¹ at q = (1, 0, 1/2). The softest has 93% of its kinetic energy on Bi, and moves the atoms mostly along b. Bi moves furthest. Here q is in the reciprocal axes of the conventional cell.", "The spectrum has no gap wider than 6 cm⁻¹.", "The mean frequency is 315 cm⁻¹. By element it is 144 for Sr, 98 for Bi, 254 for Nb and 395 for O. At 298 K the root-mean-square displacement along one axis, averaged over all directions, is 0.081 Å for Sr, 0.096 Å for Bi, 0.064 Å for Nb and 0.095 Å for O.", "The zero-point energy is 58.5 meV per atom, and the vibrational free energy, with it, is 23 meV per atom at 298 K, −77 at 600 K and −265 at 1000 K. At 298 K the entropy is 23.5 and the heat capacity at constant volume 20.0 J/(K·mol of atoms), which is 80% of 3R. These leave out anharmonicity and thermal expansion.", "Along (ζ, 0, 0), ζ = 0: 0 (×3), 44, 47, 50, 72, 76, 81, 81, 90, 94, 101, 106, 108, 121, 125, 130, 137, 139, 144, 146, 150, 152, 152, 162, 167, 179, 180, 182, 202, 207, 209, 224, 224, 231, 238, 243, 248, 251, 252, 265, 267, 272, 276, 278, 304, 306, 309, 310, 325, 326, 327, 351, 354, 362, 365, 410, 415, 420, 426, 427, 433, 439, 442, 445, 449, 456, 513, 544, 553, 566, 569, 589, 597, 626, 627, 631, 643, 685, 781, 783, 885, 885; ζ = 1/2*: 18, 19, 26, 43, 48, 54, 69, 76, 77, 82, 84, 94, 102, 105, 107, 121, 127, 131, 137, 137, 141, 142, 147, 152, 161, 163, 168, 178, 179, 182, 201, 209, 210, 225, 227, 230, 233, 243, 246, 248, 252, 264, 268, 274, 276, 279, 304, 309, 309, 312, 326, 326, 327, 344, 358, 362, 366, 410, 415, 420, 426, 427, 433, 436, 440, 444, 448, 459, 515, 545, 551, 566, 569, 589, 597, 626, 627, 631, 643, 685, 781, 783, 885, 885; ζ = 1: 28, 30, 36, 41, 53, 60, 64, 68, 77, 79, 83, 94, 104, 105, 105, 121, 130, 131, 133, 137, 141, 141, 149, 153, 163, 164, 170, 175, 180, 180, 200, 210, 214, 224, 227, 232, 232, 238, 242, 248, 252, 263, 268, 274, 275, 281, 303, 309, 309, 315, 326, 327, 332, 337, 359, 362, 368, 409, 415, 420, 426, 428, 432, 433, 440, 444, 448, 461, 516, 547, 548, 567, 569, 589, 597, 625, 627, 632, 643, 685, 781, 783, 885, 885.", "Along (0, ζ, 0), ζ = 0: 0 (×3), 40, 47, 50 (×2), 73, 76, 81, 82, 94, 99, 101, 108, 121, 124, 134, 137, 139, 141, 144, 150, 152, 152, 158, 163, 167, 179, 180, 202, 209, 220, 224, 228, 230, 238, 243, 248, 251, 264, 267, 268, 272, 276, 304, 306, 309, 309, 319, 325, 327, 329, 351, 359, 362, 365, 406, 410, 419, 420, 426, 434, 439, 443, 445, 449, 477, 488, 514, 544, 553, 569, 589, 619, 623, 631, 635, 643, 736, 762, 783, 885, 885; ζ = 1/2*: 36, 43, 46, 57, 68, 70, 75, 84, 91, 92, 101, 107, 111, 114, 117, 125, 125, 131, 138, 146, 149, 158, 163, 163, 172, 174, 180, 187, 189, 195, 214, 217, 218, 222, 229, 237, 240, 246, 263, 266, 271, 274, 279, 284, 290, 295, 302, 309, 310, 326, 328, 343, 343, 354, 357, 357, 372, 381, 386, 387, 389, 404, 442, 454, 460, 461, 465, 482, 487, 501, 534, 534, 599, 609, 620, 622, 623, 627, 675, 678, 832, 846, 849, 865; ζ = 1: 28, 30, 36, 41, 53, 60, 64, 68, 77, 79, 83, 94, 104, 105, 105, 121, 130, 131, 133, 137, 141, 141, 149, 153, 163, 164, 170, 175, 180, 180, 200, 210, 214, 224, 227, 232, 232, 238, 242, 248, 252, 263, 268, 274, 275, 281, 303, 309, 309, 315, 326, 327, 332, 337, 359, 362, 368, 409, 415, 420, 426, 428, 432, 433, 440, 444, 448, 461, 516, 547, 548, 567, 569, 589, 597, 625, 627, 632, 643, 685, 781, 783, 885, 885.", "Along (0, 0, ζ), ζ = 0: 0 (×3), 40, 44, 47, 54, 73, 77, 81, 81, 99, 99, 101, 108, 124, 128, 130, 137, 139, 141, 144, 150, 152, 153, 158, 162, 167, 179, 183, 202, 207, 212, 224, 228, 231, 238, 243, 248, 250, 262, 264, 267, 272, 272, 304, 305, 309, 309, 321, 326, 327, 329, 346, 359, 362, 365, 409, 419, 420, 423, 433, 439, 442, 442, 445, 456, 456, 488, 513, 544, 553, 566, 569, 619, 626, 631, 635, 643, 736, 746, 788, 885, 885; ζ = 1/4*: 25, 34, 40, 54, 58, 66, 68, 74, 80, 84, 92, 102, 114, 118, 120, 120, 129, 134, 137, 143, 145, 148, 154, 155, 164, 165, 168, 179, 188, 188, 192, 205, 208, 212, 219, 220, 237, 249, 251, 256, 273, 278, 281, 287, 291, 293, 307, 308, 310, 317, 324, 338, 345, 353, 354, 357, 365, 409, 412, 417, 423, 423, 430, 439, 445, 458, 458, 466, 484, 500, 541, 544, 562, 577, 621, 632, 634, 636, 652, 703, 771, 818, 877 (×2); ζ = 1/2: 35 (×2), 52 (×2), 74 (×2), 76 (×2), 95 (×2), 105 (×2), 115 (×2), 118 (×2), 133 (×2), 138 (×2), 159 (×2), 162 (×2), 179 (×2), 182 (×2), 190 (×2), 195 (×2), 211 (×2), 229 (×2), 245 (×2), 248 (×2), 266 (×2), 285 (×2), 297 (×2), 304 (×2), 327 (×2), 330 (×2), 357 (×2), 381 (×2), 386 (×2), 401 (×2), 421 (×2), 430 (×2), 453 (×2), 475 (×2), 479 (×2), 535 (×2), 592 (×2), 605 (×2), 647 (×2), 657 (×2), 840 (×2), 854 (×2)."]}, "run_times": {"this_calculation": ["r²SCAN single point (28 atoms, 72 k-points): 43 s on 4 vCPUs (AMD EPYC).", "r²SCAN single point, 195 runs: from 15 s (28 atoms, 72 k-points) to 4.0 min (56 atoms, 36 k-points) on 16 vCPUs, summing to 3.4 h.", "r²SCAN DFPT permittivity and Born charges with their ground state (28 atoms, 48 k-points, further k-points of its own for the field's response): 33 s on 16 vCPUs (AMD EPYC).", "phonopy, phonon spectrum and thermal properties from given force constants (28 atoms): 8 s on 4 vCPUs (AMD EPYC).", "phonopy, phonon dispersion from given force constants (28 atoms): 2 s on 4 vCPUs (AMD EPYC).", "Together these used 55 vCPU-hours."]}}